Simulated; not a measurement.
{"material": "amorphous Si₆₂Zr₂₃B₁₅ oxide", "family": "silicate glasses and oxynitrides", "design": {"base": "Si", "second": "Zr", "second_percent": 23, "third": "B", "third_percent": 15, "fourth": null, "fourth_percent": 0, "nitrogen": 0}, "nominal_atomic_percent": {"B": 5.13, "O": 65.81, "Si": 21.2, "Zr": 7.86}, "method": "One cell of this glass, which learned potentials quenched from the melt and DFT then relaxed. One cell's values scatter about the glass's. Springs kept the hot anions from pairing. So fast a quench leaves more disorder than a real glass has, and the composition may really crystallise or unmix. VASP then calculated the cells in r²SCAN+rVV10 at one k-point, without spin. A cell counts as relaxed if no force is over 0.15 eV/Å. A learned potential proposes how the ions follow a strain or a field, and directions in which it slides are pinned. That can leave one cell's modulus a fifth too high. The moduli are Voigt's averages, an upper bound. Neighbours are counted within 1.32 times the cation's usual distance to its three nearest anions, and their means are over the cations. The mean bond length averages each kind of bond's median. The formation energy is from the elements' crystals and molecules, whose runs had their own cutoff and k-meshes, with no correction. The electrons' responses are plain r²SCAN's. The spectrum is of independent electrons on a finer mesh, with the empty bands raised by HSE06's shift. Tauc's line is fitted where α is 30,000 to 200,000 per cm, and no gap is given where it ends well below the cells' lowest transitions. The index is at 633 nm, from ε∞ in a finite field, with that spectrum's dispersion.", "check_against_measurements": {"summary": "Against measurements on dense films and bulk glasses of oxides and oxynitrides, this method's mean error, and its root-mean-square error in a change, were: density 1% low and 5% (45 cases); Young's modulus 18% low and 21% (29 cases); index 1% high and 3% (34 cases); dielectric constant κ 3% low and 37% (76 cases); Tauc gap 13% low and 23% (31 cases, and 1 with no value). Over amorphous materials of all sorts, they were 1% high and 2% for 50 bond lengths, and 1% high and 13% for 53 coordination numbers. No formation energy or thermal conductivity was compared.", "properties": {"density": {"bar": "met", "least_change_taken_as_resolved": "12%"}, "Young's modulus": {"bar": "missed, with an error in a change of 21% (23% among films), against a bar of 11% and 64% for predicting no change", "least_change_taken_as_resolved": "26%"}, "refractive index": {"bar": "missed, with an error in a change of 4.1% among films, against a bar of 3.5% and 19% for predicting no change", "least_change_taken_as_resolved": "7%"}, "dielectric constant κ": {"bar": "missed, with an error in a change of 37% (45% among films), against a bar of 15% and 90% for predicting no change", "least_change_taken_as_resolved": "57%"}, "Tauc gap": {"bar": "missed, with an error in a change of 23%, against a bar of 9% and 39% for predicting no change", "least_change_taken_as_resolved": "26%"}, "mean bond length": {"bar": "missed, with an error in a change of 2.7% among films, against a bar of 2% and 22% for predicting no change", "least_change_taken_as_resolved": "4%"}, "mean coordination number": {"bar": "missed, with an error in a change of 13% (15% among films), against a bar of 10% and 69% for predicting no change", "least_change_taken_as_resolved": "17%"}}}, "atoms_in_the_cell": {"B": 4, "O": 64, "Si": 21, "Zr": 8}, "density_g_per_cm3": 2.978, "youngs_modulus_gpa": 62.475, "mean_coordination": 4.364, "mean_bond_length_angstrom": 1.754, "formation_energy_ev_per_atom": -3.025, "static_dielectric_constant": 6.234, "refractive_index": 1.64, "tauc_gap_ev": 5.913, "bulk_modulus_gpa": 37.175, "shear_modulus_gpa": 25.607, "electronic_dielectric_constant": 2.643, "hse06_gap_between_levels_at_gamma_ev": 5.663, "failures": [], "structure_from_the_learned_potential": {"cubic_cell_side_angstrom": 11.122, "positions_angstrom": {"B": [[6.008, 1.227, 6.654], [6.309, 8.465, 4.973], [9.598, 8.976, 5.524], [6.278, 3.643, 6.974]], "O": [[8.677, 2.25, 10.015], [6.487, 3.515, 10.6], [9.543, 2.013, 2.509], [0.809, 2.643, 1.603], [2.471, 8.063, 0.731], [4.837, 0.482, 3.151], [5.053, 0.304, 6.525], [2.088, 4.692, 0.509], [3.655, 9.04, 7.198], [6.799, 9.81, 2.227], [9.062, 10.063, 6.142], [3.845, 6.393, 7.462], [2.344, 0.353, 1.958], [0.652, 6.586, 7.374], [4.868, 7.818, 0.155], [9.507, 4.616, 8.318], [2.795, 6.704, 2.739], [5.746, 4.695, 7.653], [1.127, 10.066, 9.355], [0.81, 2.543, 7.642], [5.837, 9.737, 4.677], [0.21, 3.377, 10.257], [1.092, 10.742, 6.133], [0.389, 0.202, 3.992], [2.911, 1.041, 8.341], [5.711, 7.768, 6.014], [8.531, 3.904, 1.053], [7.665, 10.437, 8.28], [9.668, 4.757, 5.449], [7.425, 3.81, 6.295], [9.873, 9.034, 4.194], [8.02, 3.707, 3.702], [0.364, 0.33, 0.057], [9.036, 7.53, 1.36], [9.523, 10.13, 9.894], [3.816, 10.228, 10.756], [4.411, 5.15, 9.817], [7.341, 7.977, 4.236], [6.713, 6.227, 10.404], [7.448, 1.502, 1.077], [7.334, 1.002, 6.457], [4.015, 9.432, 2.183], [10.031, 7.832, 6.196], [9.473, 2.202, 5.345], [1.329, 8.446, 5.363], [10.523, 6.596, 10.361], [0.6, 6.081, 4.738], [8.711, 7.942, 8.597], [9.36, 10.75, 2.005], [9.771, 1.039, 7.591], [0.41, 6.879, 1.761], [5.131, 5.097, 1.119], [1.253, 9.135, 2.998], [7.16, 8.917, 10.417], [10.394, 4.556, 2.945], [2.863, 10.432, 4.411], [2.565, 1.804, 6.019], [11.054, 8.898, 0.375], [5.58, 2.483, 7.014], [0.711, 3.325, 4.801], [3.168, 3.811, 7.899], [2.509, 2.234, 10.763], [5.536, 7.901, 8.672], [7.415, 0.669, 3.607]], "Si": [[3.453, 10.801, 2.899], [8.591, 3.548, 5.24], [0.445, 7.218, 5.898], [1.391, 3.257, 0.221], [10.993, 4.66, 4.485], [8.34, 0.863, 2.282], [10.473, 7.391, 0.632], [3.838, 9.007, 0.645], [9.14, 3.648, 2.525], [7.794, 2.77, 0.103], [1.66, 7.776, 2.257], [5.778, 4.939, 10.764], [6.115, 7.721, 10.15], [6.179, 10.717, 3.419], [4.682, 7.806, 7.282], [8.264, 9.326, 9.277], [2.444, 2.429, 7.498], [11.028, 10.067, 10.4], [8.503, 0.111, 7.126], [1.211, 9.914, 4.579], [4.24, 4.995, 8.168]], "Zr": [[8.476, 8.818, 2.749], [10.064, 6.489, 8.428], [0.296, 0.822, 2.055], [2.372, 0.354, 10.205], [3.395, 5.987, 0.988], [0.235, 1.576, 5.76], [10.131, 2.841, 8.806], [3.192, 10.859, 6.557]]}}, "structure_relaxed_by_dft": {"cubic_cell_side_angstrom": 11.0, "positions_angstrom": {"B": [[5.784, 1.208, 6.523], [6.402, 8.387, 5.09], [9.597, 8.978, 5.636], [6.129, 3.607, 6.919]], "O": [[8.601, 2.075, 9.939], [6.336, 3.342, 10.37], [9.395, 2.045, 2.42], [0.815, 2.646, 1.571], [2.52, 7.962, 0.679], [4.779, 0.433, 3.101], [4.816, 0.329, 6.271], [2.109, 4.695, 0.529], [3.683, 8.963, 7.176], [6.777, 9.565, 2.27], [8.838, 9.935, 6.186], [3.805, 6.356, 7.427], [2.34, 0.263, 1.738], [0.682, 6.401, 7.289], [4.984, 7.68, 0.302], [9.285, 4.545, 8.181], [2.787, 6.633, 2.751], [5.67, 4.64, 7.676], [1.422, 9.782, 9.351], [0.747, 2.529, 7.567], [5.772, 9.546, 4.671], [0.19, 3.471, 10.151], [0.845, 10.631, 6.021], [0.395, 0.351, 3.831], [2.846, 0.996, 8.245], [5.814, 7.663, 6.105], [8.328, 3.867, 0.947], [7.528, 10.396, 8.34], [9.471, 4.819, 5.326], [7.226, 3.788, 6.168], [10.133, 9.2, 4.355], [7.825, 3.733, 3.588], [0.319, 0.354, 10.852], [8.961, 7.413, 1.509], [9.707, 9.679, 9.32], [4.009, 10.118, 10.69], [4.346, 5.128, 9.798], [7.574, 8.033, 4.45], [6.738, 6.054, 10.31], [7.262, 1.437, 1.091], [7.12, 0.957, 6.388], [3.976, 9.253, 2.24], [10.031, 7.811, 6.237], [9.286, 2.245, 5.217], [1.455, 8.386, 5.357], [10.223, 6.634, 10.167], [0.543, 6.127, 4.598], [8.324, 7.728, 8.263], [9.27, 10.652, 1.979], [9.586, 1.095, 7.486], [0.454, 6.742, 1.615], [5.191, 4.938, 1.178], [1.158, 9.002, 2.901], [7.31, 8.726, 10.387], [10.197, 4.596, 2.827], [2.677, 10.37, 4.309], [2.432, 1.778, 5.933], [10.86, 8.863, 0.419], [5.399, 2.461, 6.948], [0.659, 3.392, 4.701], [3.084, 3.784, 7.853], [2.506, 2.263, 10.6], [5.484, 7.837, 8.729], [7.346, 0.586, 3.608]], "Si": [[3.367, 10.655, 2.848], [8.404, 3.589, 5.127], [0.563, 7.154, 5.865], [1.397, 3.286, 0.197], [10.807, 4.706, 4.363], [8.222, 0.873, 2.272], [10.318, 7.322, 0.611], [3.915, 8.876, 0.674], [8.953, 3.671, 2.42], [7.639, 2.651, 0.057], [1.658, 7.662, 2.179], [5.751, 4.807, 10.663], [6.194, 7.578, 10.136], [6.095, 10.519, 3.413], [4.701, 7.736, 7.305], [8.203, 9.119, 9.062], [2.382, 2.389, 7.432], [0.042, 9.865, 10.168], [8.307, 0.16, 7.117], [0.926, 9.771, 4.464], [4.153, 4.958, 8.151]], "Zr": [[8.542, 8.791, 2.832], [9.849, 6.418, 8.214], [0.276, 0.826, 1.902], [2.498, 0.336, 10.18], [3.483, 5.898, 1.045], [0.174, 1.633, 5.632], [10.001, 2.819, 8.731], [2.986, 10.654, 6.432]]}}, "run_times": ["melt and quench on the learned potential PET-MAD-S 1.6 (with VASP's single points, to correct its pressure), 6 runs (97 to 102 atoms): 5,915 to 14,819 s each on 4 vCPUs (AMD EPYC).", "r²SCAN+rVV10 relaxation in VASP, 6 runs (97 to 102 atoms): 257 to 699 s each on 16 vCPUs (AMD EPYC, Intel Xeon).", "r²SCAN response to a field in VASP, 4 runs (97 to 102 atoms): 1,469 to 2,194 s each on 16 vCPUs (AMD EPYC, Intel Xeon).", "r²SCAN response to a field in VASP (again, by damped steps, as the Born charges had missed their sum rule) (102 atoms): 3,092 s on 16 vCPUs (AMD EPYC).", "r²SCAN+rVV10 force constants in VASP, 4 runs (97 to 102 atoms): 528 to 937 s each on 16 vCPUs (AMD EPYC).", "r²SCAN+rVV10 elastic constants in VASP, 6 runs (97 to 102 atoms): 743 to 1,724 s each on 16 vCPUs (AMD EPYC, Intel Xeon).", "HSE06 levels in VASP, 4 runs (97 to 102 atoms): 158 to 218 s each on 16 vCPUs (AMD EPYC, Intel Xeon).", "r²SCAN optical spectrum in VASP, 4 runs (97 to 102 atoms): 356 to 875 s each on 16 vCPUs (AMD EPYC, Intel Xeon)."]}